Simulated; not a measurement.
{"formula": "MgFe2SnO6", "space_group": "R3", "property": "lattice thermal conductivity", "of": {"temperature_K": 600}, "method": {"name": "the phonons' Boltzmann equation with three-phonon, four-phonon and isotope scattering but none by spins, and wave-like tunnelling between branches, on forces from r²SCAN+U", "program": "The DFT code, phono3py 4.13 and FourPhonon 1.3, with our own scripts for the force constants", "known_error": "In our test of r²SCAN near 300 K on 44 crystals that are bonded in three dimensions, it lay typically 13% above single crystals' measured values and 50% above polycrystals', and one in ten was off by a factor of 2. None of those was a metal or a magnet, or held hydrogen."}, "notes": ["The crystal is taken as perfectly ordered, and any mixing of its elements on one kind of site, as in a solid solution, would usually lower the conductivity, and greatly if their masses differ widely.", "The conductivity is a mean over directions, for the perfect lattice as it is at 0 K, whether or not that survives to this temperature.", "The force constants were fitted to the forces in 142 randomly displaced supercells, with Born charges found by perturbation theory with PBEsol+U, on the crystal as relaxed in that, with a U of 3.5 eV on Fe.", "The forces are those of the ferrimagnetic state that was calculated, at 0 K. Heat that the spins carry is left out, and so is their scattering of phonons. That scattering would lower the lattice's part, above all where the spins are disordered. In our test at 300 K, MnF₂, MnO and MnTe, and NiO and Fe₂O₃ with a U, came out at 0.7 to 1.4 times their measured conductivities, but Cr₂O₃ at 3.4 times.", "The strongest bonds set the cubic forces' share, which says little of a loosely held atom.", "The carriers' medians are weighted by the heat that each mode carries, and that of the free path needn't be the product of the other two. These medians follow whichever modes still carry the heat, so more scattering can raise them.", "Branches are counted from the lowest at each wavevector.", "The phonons' mesh has 1,089 wavevectors, and a listed mode's share of the heat is that of all its equivalent wavevectors together. The modes nearest Γ also stand for the longer waves that the mesh misses, so their shares, and those of the lowest frequencies, depend on the mesh.", "Tunnelling between branches is in the conductivity, and is left out of the shares of the heat and of the medians.", "An element's sites are numbered in the order in which the structure lists them.", "The heat capacity and the diffusivity too are the vibrations' alone.", "Wavevectors q are in the reciprocal axes of the conventional cell.", "The values leave out spin–orbit coupling.", "The remaining notes are on the crystal's structure and ground state.", "In our tests on oxides, the gap in r²SCAN with a U missed measured ones by 0.5 eV on average, and was about as often too wide as too narrow.", "r²SCAN+U can choose the wrong magnetic order, or give one to a crystal that really has none."], "structure": {"cell": {"a": 5.162, "c": 13.922}, "sites": [["Mg", "3a", 0, 0, 0], ["Fe", "3a", 0, 0, 0.2113], ["Fe", "3a", 0, 0, 0.7095], ["Sn", "3a", 0, 0, 0.5016], ["O", "9b", 0.034, 0.3579, 0.7722], ["O", "9b", 0.0405, 0.6811, 0.2716]], "relaxed_in": "r²SCAN+U (U = 2.5 eV on Fe)", "starting_structure": "a calculated one from the Alexandria database"}, "values": {"conductivity_W_per_m_K": 4.8, "conductivity_by_axis_W_per_m_K": {"a": 4.8, "b": 4.8, "c": 4.9}, "isotopically_pure_conductivity_W_per_m_K": 4.9, "conductivity_in_100_nm_grains_W_per_m_K": 3.5, "frequency_below_which_heat_is_carried_in_100_nm_grains_cm-1": {"50%": 89, "90%": 237}, "percent_of_heat_by_the_lowest_three_branches_in_100_nm_grains": 83, "lattice_thermal_diffusivity_mm2_per_s": 1.3, "isochoric_heat_capacity_MJ_per_m3_K": 3.58, "heat_carriers": {"median_free_path_nm": 30, "median_speed_km_per_s": 3.8, "median_lifetime_ps": 6.5, "percent_of_heat_capacity_that_carries_half_the_heat": 0.42}, "frequency_below_which_heat_is_carried_cm-1": {"50%": 75, "90%": 196}, "percent_of_heat_by_frequency_cm-1": {"0 to 50": 21, "50 to 100": 47, "100 to 150": 20, "150 to 200": 2, "200 to 250": 4, "250 to 300": 2, "over 300": 4}, "percent_of_heat_by_branch": {"1": 21, "2": 36, "3": 31, "4": 1, "5": 1, "6": 1, "7 to 30": 9}, "modes_that_carry_the_most_heat": [{"branch": 3, "at": "q = (1/11, 0, 0)", "equivalent_wavevectors": 6, "frequency_cm-1": 52, "speed_km_per_s": 7.6, "lifetime_ps": 20, "percent_of_heat": 9.3}, {"branch": 2, "at": "q = (1/11, 0, 1/3)", "equivalent_wavevectors": 6, "frequency_cm-1": 43, "speed_km_per_s": 4.0, "lifetime_ps": 36, "percent_of_heat": 4.7}, {"branch": 3, "at": "q = (0, 0, 1/3)", "equivalent_wavevectors": 2, "frequency_cm-1": 56, "speed_km_per_s": 6.8, "lifetime_ps": 25, "percent_of_heat": 4.3}, {"branch": 1, "at": "q = (0, 1/11, 1/3)", "equivalent_wavevectors": 6, "frequency_cm-1": 42, "speed_km_per_s": 4.0, "lifetime_ps": 26, "percent_of_heat": 3.5}, {"branch": 2, "at": "q = (1/11, 0, 0)", "equivalent_wavevectors": 6, "frequency_cm-1": 28, "speed_km_per_s": 4.0, "lifetime_ps": 26, "percent_of_heat": 3.3}, {"branch": 1, "at": "q = (1/11, 0, 0)", "equivalent_wavevectors": 6, "frequency_cm-1": 26, "speed_km_per_s": 4.0, "lifetime_ps": 23, "percent_of_heat": 2.9}, {"branch": 3, "at": "q = (1/11, 0, 1/3)", "equivalent_wavevectors": 6, "frequency_cm-1": 76, "speed_km_per_s": 7.0, "lifetime_ps": 7.0, "percent_of_heat": 2.8}, {"branch": 2, "at": "q = (0, 1/11, 1/3)", "equivalent_wavevectors": 6, "frequency_cm-1": 44, "speed_km_per_s": 4.0, "lifetime_ps": 16, "percent_of_heat": 2.2}], "heat_capacity_weighted_anharmonic_linewidth_percent_of_frequency": 3.5, "cubic_forces_at_classical_thermal_displacements_percent_of_harmonic": 20, "four_phonon_percent_of_heat_carrying_phonons_scattering": 7, "tunnelling_percent_of_conductivity": 12}, "ground_state": {"method": "r²SCAN+U", "program": "dft", "energy_above_hull_meV_per_atom": 36, "magnetic_order": "ferrimagnetic"}, "notes_on_the_results": {"notes": ["The conductivity would be 6% higher without four-phonon scattering, and unchanged in the relaxation-time approximation.", "Our own correction for the longest sound waves, which phono3py's mesh samples poorly, gives 14% of the conductivity.", "The grains' walls are taken to scatter every phonon. The conductivity in grains includes 0.56 W/(m K) of tunnelling, which was calculated again with the walls' scattering added to the modes' widths.", "Tunnelling isn't calculated again for the mean values without four-phonon scattering and with one isotope of each element, but is held at 0.56 W/(m K).", "By the fitted force constants, the lowest optical mode at Γ is 176 cm⁻¹, moving the atoms mostly along c, with 55% of its kinetic energy on Fe (51% on Fe1) and 34% on Sn; and the lowest mode of the waves that double the cell, at q = (1/2, 0, 1/2), is 112 cm⁻¹, with 58% of its kinetic energy on Sn, 28% on Fe (20% on Fe2) and 13% on O. A mode can be low because its atoms are heavy, so these shares needn't show which atom is held most loosely.", "A separate calculation of its harmonic spectrum, by frozen waves, found no imaginary mode at its own wavevectors.", "The remaining notes are on the crystal's structure and ground state.", "Its opposed Fe moments are equal, as in an antiferromagnet, and it counts as ferrimagnetic only because no symmetry relates their sites."]}, "run_times": {"this_property": ["Drawing of randomly displaced supercells: 2 s on 4 vCPUs (Intel Xeon).", "r²SCAN+U single point, 110 runs (spin-polarised): from 9 s (40 atoms, 2×2×2 k-mesh) to 20 s (50 atoms, 16 k-points) on 16 vCPUs (AMD EPYC), summing to 24 min.", "r²SCAN+U single point, 36 runs (30 atoms, spin-polarised): from 18 s (9 k-points) to 25 s (12 k-points) on 4 vCPUs (AMD EPYC), summing to 13 min.", "PBEsol+U single point, 2 runs (10 atoms, spin-polarised): 9 s (98 k-points) and 20 s (7×7×7 k-mesh) on 4 vCPUs (AMD EPYC).", "PBEsol+U relaxation (10 atoms, 98 k-points, spin-polarised, 5 steps): 15 s on 4 vCPUs (AMD EPYC).", "PBEsol+U single point with band energies, 2 runs (10 atoms, 7×7×7 k-mesh, spin-polarised): 21 s (bands at 21 k-points) and 32 s (bands at 92 k-points) on 4 vCPUs (AMD EPYC).", "PBEsol+U DFPT permittivity and Born charges with their ground state (10 atoms, 162 k-points, further k-points of its own for the field's response, spin-polarised): 16 s on 16 vCPUs (AMD EPYC).", "phono3py and FourPhonon, phonon Boltzmann transport with three-phonon scattering and randomly sampled four-phonon processes, after a fit of force constants to given forces (10 atoms, 1,089 three-phonon q-points): 5.3 min on 16 vCPUs (Intel Xeon).", "Together these used 8.9 vCPU-hours."]}}